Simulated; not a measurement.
{"formula": "Ag6Ga5Al", "space_group": "C2/m", "property": "relaxed structure and formation energy", "method": {"name": "r²SCAN", "program": "dft", "known_error": "On alloys and other crystals with few anions or none in our tests, it missed measured formation enthalpies by 0.05 eV per atom and volumes by 1.5% on average. Its competing phases and elements may have used any of our builds. Put on one zero, their energies agreed within 0.13 meV per atom in nine of ten, but about one magnetic run in fifty ended in another state."}, "notes": ["A learned potential took the relaxation's first steps, and DFT finished it. No distortion of lower symmetry was looked for, except any that an order of spins or orbitals brings, so the crystal may be unstable against one.", "The hull is built from a list of measured and predicted phases of these elements, in the same method. Most of those were relaxed by a learned potential and then loosely by DFT, which in a few left the potential's cell as it was.", "In our tests the cohesive energies of 22 transition metals missed by 0.4 eV per atom on average, and a compound carries its elements' errors in proportion.", "The states at the Fermi level are averaged over about 0.1 eV.", "A label such as Ag1 counts that element's sites, in the structure's order.", "The formation energy is relative to fcc Ag, α-Ga and fcc Al.", "Our list of phases has no other structure of this formula, so none was compared."], "structure": {"cell": {"a": 9.146, "b": 8.673, "c": 5.254, "beta": 102.35}, "sites": [["Ag", "4i", 0.2529, 0, 0.7414], ["Ag", "8j", 0.2467, 0.3344, 0.752], ["Ga", "2a", 0, 0, 0], ["Ga", "4g", 0, 0.3327, 0], ["Ga", "4h", 0, 0.1666, 0.5], ["Al", "2d", 0, 0.5, 0.5]], "relaxed_in": "r²SCAN", "before_relaxation": {"source": "a calculated one from the Alexandria database", "space_group": "C2/m", "cell": {"a": 9.215, "b": 8.671, "c": 5.461, "beta": 103.48}, "sites": [["Ag", "4i", 0.2556, 0, 0.7372], ["Ag", "8j", 0.2453, 0.3346, 0.7537], ["Ga", "2a", 0, 0, 0], ["Ga", "4g", 0, 0.3313, 0], ["Ga", "4h", 0, 0.1643, 0.5], ["Al", "2d", 0, 0.5, 0.5]]}}, "values": {"formation_energy_eV_per_atom": 0.04, "energy_above_hull_meV_per_atom": 69, "cohesive_energy_eV_per_atom": 2.88, "band_gap_eV": 0.0, "states_at_fermi_level_per_eV_per_atom": 0.31, "unenhanced_sommerfeld_coefficient_mJ_per_K2_per_mol_of_atoms": 0.72, "density_g_per_cm3": 8.34, "volume_Å3_per_atom": 16.97, "magnetic_order": "none", "dimensions_of_bonding": 3, "is_polar": false, "nearest_neighbours_Å": {"Ag–Al": 2.76, "Ag–Ga": 2.77}, "neighbours": {"Ag1": "5 Ga (2 at 2.78, 2 at 2.79 and 1 at 2.92 Å), 1 Al at 2.82 Å and 6 Ag (2 at 2.90, 2 at 2.96 and 2 at 3.02 Å) [cuboctahedron]", "Ag2": "1 Al at 2.76 Å, 5 Ga at 2.77 to 2.90 Å and 6 Ag at 2.87 to 3.04 Å [cuboctahedron]", "Ga1": "6 Ag (4 at 2.80 and 2 at 2.92 Å) and 6 Ga (2 at 2.89 and 4 at 3.00 Å) [cuboctahedron]", "Ga2": "6 Ag (2 at 2.78, 2 at 2.81 and 2 at 2.84 Å), 4 Ga (1 at 2.89, 1 at 2.90 and 2 at 3.00 Å) and 2 Al at 3.00 Å [cuboctahedron]", "Ga3": "6 Ag (2 at 2.77, 2 at 2.79 and 2 at 2.90 Å), 5 Ga (1 at 2.89 and 4 at 3.00 Å) and 1 Al at 2.89 Å [cuboctahedron]", "Al": "6 Ag (4 at 2.76 and 2 at 2.82 Å) and 6 Ga (2 at 2.89 and 4 at 3.00 Å) [cuboctahedron]"}, "lowest_mixture_of_other_formulas": [{"formula": "Ag4Al", "space_group": "P2_13", "share_of_atoms": 0.417, "formation_energy_eV_per_atom": -0.062, "structure_is_by_analogy": true}, {"formula": "Ga", "share_of_atoms": 0.361}, {"formula": "Ag3Ga", "space_group": "R3", "share_of_atoms": 0.222, "formation_energy_eV_per_atom": -0.014, "structure_is_by_analogy": true}], "energy_above_that_mixture_meV_per_atom": 69}, "notes_on_the_results": {"notes": ["No lower state came from starting with parallel spins."]}, "run_times": {"relaxation_and_ground_state": ["The learned potential PET-MAD, first guess at the structure, which DFT may not use (12 atoms): 13 s on 4 vCPUs (AMD EPYC).", "r²SCAN single point, 2 runs (12 atoms): 13 s (180 k-points, light settings) and 15 s (48 k-points, spin-polarised) on 4 vCPUs (AMD EPYC).", "r²SCAN single point, 3 runs (12 atoms): from 10 s (180 k-points, spin-polarised, light settings) to 18 s (432 k-points) on 16 vCPUs, summing to 46 s.", "r²SCAN relaxation, 3 runs (12 atoms): from 8 s (196 k-points, 2 steps) to 32 s (432 k-points, 12 steps) on 16 vCPUs, summing to 58 s.", "r²SCAN single point with band energies (12 atoms, 256 k-points, bands at 320 k-points): 17 s on 16 vCPUs (AMD EPYC).", "Together these used 35 vCPU-minutes."]}}